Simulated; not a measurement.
{"material": "amorphous Ti₇₁Nb₂₄La₅ oxide", "family": "optical oxide films and glasses", "design": {"base": "Ti", "second": "Nb", "second_percent": 24, "third": "La", "third_percent": 5, "fourth": null, "fourth_percent": 0}, "nominal_atomic_percent": {"La": 1.62, "Nb": 7.75, "O": 67.69, "Ti": 22.94}, "method": "The learned potential PET-MAD-S 1.6 cooled 6 melts of about 100 atoms (starting temperature 2900 to 3300 K) at 63 to 72 K/ps, with its pressure corrected to DFT's, to 45% of their starting temperature, and then to 300 K in a few ps. r²SCAN+rVV10 then relaxed each glass's atoms and volume at 0 K. Springs kept the hot anions from pairing. So fast a quench leaves more disorder than a real glass has, and the composition may really crystallise or unmix. VASP then calculated the cells in r²SCAN+rVV10 at one k-point, without spin. A cell counts as relaxed if no force is over 0.15 eV/Å. A learned potential proposes how the ions follow a strain or a field, and directions in which it slides are pinned. That can leave one cell's modulus a fifth too high. The moduli are Voigt's averages, an upper bound. Neighbours are counted within 1.32 times the cation's usual distance to its three nearest anions, and their means are over the cations. The mean bond length averages each kind of bond's median. The formation energy is from the elements' crystals and molecules, whose runs had their own cutoff and k-meshes, with no correction. The electrons' responses are plain r²SCAN's. The spectrum is of independent electrons on a finer mesh, with the empty bands raised by HSE06's shift. Tauc's line is fitted where α is 30,000 to 200,000 per cm, and no gap is given where it ends well below the cells' lowest transitions. The index is at 633 nm, from ε∞ in a finite field, with that spectrum's dispersion.", "check_against_measurements": {"summary": "Against measurements on dense films and bulk glasses of oxides and oxynitrides, this method's mean error, and its root-mean-square error in a change, were: density 1% low and 5% (45 cases); Young's modulus 18% low and 21% (29 cases); index 1% high and 3% (34 cases); dielectric constant κ 3% low and 37% (76 cases); Tauc gap 13% low and 23% (31 cases, and 1 with no value). Over amorphous materials of all sorts, they were 1% high and 2% for 50 bond lengths, and 1% high and 13% for 53 coordination numbers. No formation energy or thermal conductivity was compared.", "properties": {"density": {"bar": "met", "least_change_taken_as_resolved": "12%"}, "Young's modulus": {"bar": "missed, with an error in a change of 21% (23% among films), against a bar of 11% and 64% for predicting no change", "least_change_taken_as_resolved": "26%"}, "refractive index": {"bar": "missed, with an error in a change of 4.1% among films, against a bar of 3.5% and 19% for predicting no change", "least_change_taken_as_resolved": "7%"}, "dielectric constant κ": {"bar": "missed, with an error in a change of 37% (45% among films), against a bar of 15% and 90% for predicting no change", "least_change_taken_as_resolved": "57%"}, "Tauc gap": {"bar": "missed, with an error in a change of 23%, against a bar of 9% and 39% for predicting no change", "least_change_taken_as_resolved": "26%"}, "mean bond length": {"bar": "missed, with an error in a change of 2.7% among films, against a bar of 2% and 22% for predicting no change", "least_change_taken_as_resolved": "4%"}, "mean coordination number": {"bar": "missed, with an error in a change of 13% (15% among films), against a bar of 10% and 69% for predicting no change", "least_change_taken_as_resolved": "17%"}}}, "density_g_per_cm3": {"mean": 4.286, "standard_error": 0.028, "cells": 6}, "youngs_modulus_gpa": {"mean": 111.204, "standard_error": 3.921, "cells": 6}, "refractive_index": {"mean": 2.362, "standard_error": 0.012, "cells": 4}, "static_dielectric_constant": {"mean": 30.55, "standard_error": 2.165, "cells": 4}, "tauc_gap_ev": {"mean": 4.071, "standard_error": 0.052, "cells": 4}, "mean_coordination": {"mean": 5.778, "standard_error": 0.042, "cells": 6}, "mean_bond_length_angstrom": {"mean": 1.993, "standard_error": 0.005, "cells": 6}, "formation_energy_ev_per_atom": {"mean": -3.213, "standard_error": 0.004, "cells": 6}, "reuss_lower_bound_on_youngs_modulus_gpa": 100.618, "neighbours": {"La": {"O": {"number": 8.2, "median_distance_angstrom": 2.531}}, "Nb": {"O": {"number": 5.891, "median_distance_angstrom": 1.985}}, "O": {"La": {"number": 0.202, "median_distance_angstrom": 2.531}, "Nb": {"number": 0.667, "median_distance_angstrom": 1.985}, "Ti": {"number": 1.892, "median_distance_angstrom": 1.938}}, "Ti": {"O": {"number": 5.565, "median_distance_angstrom": 1.938}}}, "spectrum": {"note": "Near and below the gap it includes the defect states that so fast a quench leaves.", "photon_energy_ev": [3.1, 3.6, 4.1, 4.6, 5.1, 5.6, 6.1, 6.6, 7.1], "epsilon_2": [0.0, 0.0, 0.077, 1.382, 4.737, 6.694, 6.898, 6.546, 6.056]}, "notes_on_the_results": {"remarks": ["HSE06's highest filled and lowest empty levels at Γ, which may be a defect's, lie 3.96, 4.14, 3.81, 4.19 eV apart in the cells. It puts the six levels on each side of the gap 1.15 eV further apart, on average, than r²SCAN does.", "Tauc's line is fitted to the cells' mean r²SCAN spectrum of independent electrons, raised by that much, where α is 30,000 to 200,000 cm⁻¹. α first reaches 10,000 cm⁻¹ at 4.20 eV and 100,000 cm⁻¹ at 4.60 eV.", "The cells' own indices are 2.370, 2.339, 2.393, 2.344, and those cells' mean density is 4.323 g/cm³."]}, "run_times": ["melt and quench on the learned potential PET-MAD-S 1.6 (with VASP's single points, to correct its pressure), 6 runs (96 to 102 atoms): 8,143 to 9,963 s each on 4 vCPUs (AMD EPYC).", "r²SCAN+rVV10 relaxation in VASP, 6 runs (96 to 102 atoms): 655 to 7,652 s each on 16 vCPUs (AMD EPYC, Intel Xeon).", "r²SCAN response to a field in VASP, 4 runs (96 to 102 atoms): 3,456 to 4,618 s each on 16 vCPUs (AMD EPYC).", "r²SCAN+rVV10 force constants in VASP, 4 runs (96 to 102 atoms): 1,210 to 2,502 s each on 16 vCPUs (AMD EPYC).", "r²SCAN+rVV10 elastic constants in VASP, 6 runs (96 to 102 atoms): 1,123 to 3,845 s each on 16 vCPUs (AMD EPYC, Intel Xeon).", "HSE06 levels in VASP, 4 runs (96 to 102 atoms): 413 to 664 s each on 16 vCPUs (AMD EPYC).", "r²SCAN optical spectrum in VASP, 4 runs (96 to 102 atoms): 892 to 1,567 s each on 16 vCPUs (AMD EPYC)."]}